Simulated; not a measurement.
{"material": "amorphous In₇₀Si₃₀ oxide", "nominal_atomic_percent": {"In": 26.42, "O": 62.26, "Si": 11.32}, "how_its_cells_were_made": "The learned potential PET-MAD-S 1.6 cooled 6 melts of about 98 atoms (starting temperature 3400 to 4000 K) at 74 to 87 K/ps, with its pressure corrected to DFT's, to 45% of their starting temperature, and then to 300 K in a few ps. VASP, in r²SCAN+rVV10 without spin, then relaxed each glass's atoms and volume at 0 K. Springs kept the hot anions from pairing. So fast a quench leaves more disorder than a real glass has, and the composition may really crystallise or unmix.", "cells": 6, "density": {"method": "The volume that VASP's r²SCAN+rVV10 gave after the learned potential's quench.", "known_error": "It was 4% from the measured density (root mean square) in 45 oxide glasses and dense films.", "g_per_cm3": 5.51}, "thermal_conductivity": {"method": "Calculated by the harmonic theory of Allen and Feldman, in r²SCAN+rVV10 without spin, by our plane-wave PAW DFT code. That relaxed each cell's atoms again at its volume, to 0.003 eV/Å, and found its force constants by perturbation theory, at 500 eV and Γ. They were interpolated to 4×4×4 wavevectors, with the long-ranged forces of the Born charges. A mode's diffusivity sums its couplings to the others by the heat flux, and we gave that sum's delta function a Gaussian's standard deviation of 1.1 to 1.2 meV, which is four spacings of the lower half of the modes. The modes have Bose–Einstein statistics, and the structure is frozen at every temperature. Anharmonicity, the long free paths of sound waves, any electrons' heat and a film's interfaces are left out.", "known_error": "It usually reads low, and it failed its check on films. For about 55 bulk oxide glasses at room temperature, it gave a median 0.8 of the measured value, and 0.65 to 1.1 for eight in ten. About a quarter of those were measured as diffusivities, which we multiplied by our own heat capacities. For 19 oxide and nitride films the median was 0.8 too, but that range was 0.5 to 1.6, and it predicted the changes between one laboratory's films no better than assuming none. In–Zn and In–Ga–Zn oxides read 0.45 to 0.75, and no oxide of Hf or Zr could be checked. Other temperatures are nearly unchecked, and the cold values can be much lower still, as Si₃N₄'s was at 100 K.", "numerical_tests": "In tests on three to fourteen oxide cells each, other k-points, a higher cutoff or HSE06 moved the value at 300 K by under 2%. Twice the atoms moved Al₂O₃'s by 2%, and SiO₂'s by −1 ± 8%. VASP's force constants, with our own sum, agreed within 3% in two cells.", "at_300_k_w_per_m_k": 0.638, "its_standard_error_over_the_cells": 0.02, "by_cell_at_300_k_w_per_m_k": {"1": 0.618, "2": 0.685, "3": 0.591, "4": 0.634, "5": 0.616, "6": 0.687}, "thermal_diffusivity_at_300_k_mm2_per_s": 0.279, "by_temperature_w_per_m_k": {"100 K": 0.384, "150 K": 0.489, "200 K": 0.558, "250 K": 0.605, "300 K": 0.638, "400 K": 0.681, "500 K": 0.705, "600 K": 0.72}}, "minimum_thermal_conductivity": {"method": "Cahill and Pohl's formula, for comparison, with the speeds of sound from Voigt's averages of VASP's r²SCAN+rVV10 elastic constants. For those a learned potential proposed how the ions follow a strain.", "known_error": "For about 75 oxides and nitrides, the value at 300 K was a median 1.0 times the measured one, and 0.7 to 1.6 for eight in ten. Such cells' Young's moduli average about a fifth under the measured ones, so the speeds are probably a tenth low.", "longitudinal_and_transverse_speeds_km_per_s": [4.97, 2.52], "at_300_k_w_per_m_k": 0.9, "at_high_temperature_w_per_m_k": 1.0}, "thermodynamics": {"method": "Our harmonic sums over the same r²SCAN+rVV10 modes of our DFT code, at constant volume.", "known_error": "They weren't checked against measurements. They leave out anharmonicity, expansion, the glass transition and the configurational entropy.", "heat_capacity_j_per_g_k": {"100 K": 0.183, "150 K": 0.265, "200 K": 0.329, "250 K": 0.378, "300 K": 0.416, "400 K": 0.467, "500 K": 0.498, "600 K": 0.518}, "vibrational_entropy_at_300_k_j_per_k_and_mole_of_atoms": 19.9, "zero_point_energy_mev_per_atom": 74.7}, "vibrations": {"method": "Our sums over the same harmonic r²SCAN+rVV10 modes and Allen–Feldman diffusivities of our DFT code, with the cells pooled. A participation ratio is 1 where all atoms share a mode's energy equally.", "known_error": "They weren't checked against measurements. In four cells of various glasses, VASP's wavenumbers agreed within about 5 cm⁻¹ (root mean square). So small a cell describes the lowest band poorly, and overstates a localised mode's participation ratio.", "columns": ["per cent of the modes", "their mean diffusivity in mm²/s", "per cent of the conductivity at 300 K", "their mean participation ratio at Γ", "per cent of the infrared intensity at Γ, by the Born charges of every cell"], "by_wavenumber_per_cm": {"0 to 100": [10.5, 0.525, 27.1, 0.24, 1.2], "100 to 200": [19.5, 0.378, 35.0, 0.34, 6.0], "200 to 300": [15.0, 0.227, 15.0, 0.36, 9.6], "300 to 400": [10.9, 0.166, 7.2, 0.28, 8.5], "400 to 500": [12.1, 0.176, 7.2, 0.26, 14.8], "500 to 600": [11.4, 0.176, 5.8, 0.24, 12.8], "600 to 700": [5.4, 0.085, 1.1, 0.09, 6.0], "700 to 800": [2.4, 0.044, 0.2, 0.05, 4.4], "800 to 900": [4.6, 0.067, 0.4, 0.08, 11.6], "900 to 1000": [5.4, 0.119, 0.7, 0.1, 14.9], "1000 to 1100": [2.3, 0.119, 0.2, 0.06, 8.4], "1100 to 1200": [0.6, 0.055, 0.0, 0.02, 1.9]}}, "dielectric_response": {"method": "Perturbation theory in r²SCAN+rVV10 by our DFT code, on a shifted 2×2×2 mesh, with the ions' part from the harmonic modes at Γ. One soft mode can dominate that part in a cell, so these are medians over every cell.", "known_error": "These weren't themselves checked against measurements. In 356 oxide cells both constants were a median 2% above those of a method in VASP, whose static constant erred by about 25% against measured oxides. That one was 1.6 to 1.8 times too high for five of nine films with much La or Zr, and only 0.4 to 0.6 of the four highest measured constants, those of Nb₂O₅, SrTa₂O₆, LaLuO₃ and a bismuth borate.", "electronic_dielectric_constant": 3.63, "static_dielectric_constant": 12.5, "mean_born_charges_e": {"In": 3.23, "O": -1.95, "Si": 3.23}}, "run_times": ["r²SCAN+rVV10 relaxation, perturbation theory with a field and Allen–Feldman sums in our DFT code, 6 runs (98 to 101 atoms): 477 to 757 s each on 16 vCPUs (AMD EPYC)."]}